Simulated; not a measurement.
{"formula": "BP", "space_group": "F-43m", "property": "a first look at the phonon spectrum and its stability", "method": {"name": "harmonic phonons in a learned potential, starting from the crystal as relaxed in r²SCAN", "program": "the learned potential PET-OMAD", "settings": {"potential": "PET-OMAD"}, "run_in": "PET-OMAD", "by_quantity": ["standard entropy: PET-OMAD, harmonic, on a structure that the potential relaxed and DFT didn't, at 298 K", "heat capacity: PET-OMAD, harmonic, at constant volume, on a structure that the potential relaxed and DFT didn't, at 298 K", "highest phonon at Γ without LO–TO splitting: PET-OMAD, harmonic, on a structure that the potential relaxed and DFT didn't"], "in_general": "The potential, and not DFT, relaxes the crystal. Force constants come from moving each atom in a supercell. A potential has no electric fields or spins, so the LO–TO splitting is missing. In PET-MAD, 14 of 217 non-magnetic crystals known at room temperature have imaginary modes, and nine in ten of the stable ones' entropies lie within 8% of measured ones (CRC Handbook; Robie and Hemingway, 1995). The potential gives the forces, and no DFT is run. Our own scripts relax the crystal, and find the force constants and frequencies at the calculated wavevectors. phonopy interpolates, and the scripts sum over its modes."}, "notes": ["Dispersion: every mode's frequency in cm⁻¹ along three lines from Γ, in the reciprocal axes of the conventional cell, up to the wave that doubles the primitive cell. A point with * is interpolated."], "values": {"has_no_imaginary_phonon_by_a_learned_potential": true, "lowest_optical_phonon_at_Γ_(negative_if_imaginary)_by_a_learned_potential_in_cm⁻¹": 793, "highest_phonon_at_Γ_without_the_LO_shift_by_a_learned_potential_in_cm⁻¹": 793, "lowest_phonon_among_the_waves_that_double_the_cell_(negative_if_imaginary)_by_a_learned_potential_in_cm⁻¹": 199, "most_imaginary_phonon_(negative_or_0_if_there_is_none)_by_a_learned_potential_in_cm⁻¹": 0, "top_of_the_phonon_spectrum_by_a_learned_potential_in_cm⁻¹": 793, "mean_phonon_frequency_by_a_learned_potential_in_cm⁻¹": 524, "ratio_of_the_lowest_phonon_gap's_upper_edge_to_its_lower_(1_if_there_is_no_gap)_by_a_learned_potential": 1.24, "zero-point_energy_by_a_learned_potential_in_meV_per_atom": 97.4, "vibrational_entropy_at_298_K_by_a_learned_potential_in_J/(K·mol_of_atoms)": 10.8, "harmonic_heat_capacity_at_298_K_by_a_learned_potential_in_J/(K·mol_of_atoms)": 15.1}, "structure": {"cell": {"a": 4.537}, "sites": [["B", "4a", 0, 0, 0], ["P", "4c", 0.25, 0.25, 0.25]], "relaxed_in": "r²SCAN", "starting_structure": "a measured one from the Crystallography Open Database"}, "notes_on_the_results": {"notes": ["Harmonic phonons in the learned potential PET-OMAD, which learned PBEsol, from moving each atom in a supercell at least 15 Å across. The potential itself relaxed the crystal, to 11.53 Å³ per atom, and every value here is for that structure, which DFT didn't relax. The potential has no electric fields, so a polar insulator's LO–TO splitting is missing, and the top of its spectrum may be too low.", "Stability: no mode is imaginary at the wavevectors that were calculated, and the interpolation finds none between them, though it can miss a weak instability to a uniform strain.", "At Γ the optical modes are at 793 (×3) cm⁻¹. No mode elsewhere is higher.", "On the zone's boundary, where a wave doubles the cell, the lowest mode at each point is 199 cm⁻¹ at L and 285 cm⁻¹ at X. The softest has 76% of its kinetic energy on P and 24% on B, and moves the atoms mostly across the wavevector.", "Branches, with each element's share of their kinetic energy: 3 from 0 to 523 cm⁻¹ (83% P, 17% B); 3 from 650 to 793 cm⁻¹ (83% B, 17% P). The gap between them is 127 cm⁻¹ wide, and the frequency of its upper edge is 1.24 times that of its lower edge.", "The mean frequency is 524 cm⁻¹. By element it is 655 for B and 392 for P. At 298 K the root-mean-square displacement along one axis is 0.065 Å for B and 0.057 Å for P.", "The zero-point energy is 97.4 meV per atom, and the vibrational free energy, with it, is 85 meV per atom at 298 K, 30 at 600 K and −95 at 1000 K. At 298 K the entropy is 10.8 and the heat capacity at constant volume 15.1 J/(K·mol of atoms), which is 60% of 3R. These leave out anharmonicity, thermal expansion and any part of the electrons or spins.", "Along (ζ, 0, 0), ζ = 0: 0 (×3), 793 (×3); ζ = 1/4*: 127 (×2), 182, 771 (×2), 791; ζ = 1/2: 219 (×2), 351, 730 (×2), 790; ζ = 3/4*: 268 (×2), 472, 706 (×2), 775; ζ = 1: 285 (×2), 523, 698 (×2), 771.", "Along (ζ, ζ, 0), ζ = 0: as above; ζ = 1/4: 144, 182, 255, 758, 765, 779; ζ = 1/2: 236, 329, 402, 694, 725, 768; ζ = 3/4: 275, 377, 461, 664, 704, 769; ζ = 1: 285 (×2), 523, 698 (×2), 771.", "Along (ζ, ζ, ζ), ζ = 0: as above; ζ = 1/8*: 95 (×2), 172, 780 (×2), 784; ζ = 1/4*: 158 (×2), 333, 760 (×2), 767; ζ = 3/8*: 188 (×2), 453, 751, 751 (×2); ζ = 1/2: 199 (×2), 499, 741, 749 (×2)."]}, "run_times": {"this_calculation": ["The learned potential PET-OMAD, relaxation, and finite-displacement phonons in a supercell (256 atoms, 12 displacements): 19 s on 4 vCPUs (AMD EPYC).", "phonopy, phonon spectrum and thermal properties from given force constants (2 atoms): 2 s on 4 vCPUs (AMD EPYC).", "phonopy, phonon dispersion from given force constants (2 atoms): 1 s on 4 vCPUs (AMD EPYC).", "Together these used 88 vCPU-seconds."]}}